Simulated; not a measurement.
{"formula": "C10H10BrF6N2P", "space_group": "P2_1/c", "property": "electric field gradients and quadrupole couplings", "method": {"name": "r²SCAN+rVV10", "program": "dft", "known_error": "In our tests on 74 crystals, 83 quadrupole couplings of various elements lay typically 10% from the measured ones, and within 25% four times in five, though small ones can be far off."}, "notes": ["The gradients are for atoms at rest. Vzz is the tensor's principal value of largest size. A coupling is the size of eQVzz/h, for the isotope's tabulated quadrupole moment Q (Stone, IAEA, INDC(NDS)-0833, 2021). A site's number counts its element's sites in the structure's order.", "Our tests had no ²H, and no ¹⁴N in a molecule. Where water or a CH₃, NH₃ or NH₄ group turns, a measured coupling is an average, and can be far smaller.", "The remaining notes are on the crystal's structure and ground state.", "In a crystal of molecules, the gap in r²SCAN+rVV10 was typically 35 to 45% narrower than by G₀W₀ in our tests."], "caution": "Some of these results are doubtful; see the notes after them.", "structure": {"cell": {"a": 6.688, "b": 10.445, "c": 9.234, "beta": 91.87}, "sites": [["C", "4e", 0.3249, 0.1967, 0.4815], ["C", "4e", 0.3681, 0.0206, 0.3304], ["C", "4e", 0.3825, 0.684, 0.16], ["C", "4e", 0.4518, 0.5679, 0.2156], ["C", "4e", 0.4964, 0.7497, 0.061], ["H", "4e", 0.2399, 0.7217, 0.1926], ["H", "4e", 0.2294, 0.2421, 0.5588], ["H", "4e", 0.3036, 0.5682, 0.791], ["H", "4e", 0.3669, 0.5142, 0.2927], ["H", "4e", 0.4476, 0.6596, 0.516], ["P", "2a", 0, 0, 0], ["N", "4e", 0.2625, 0.0845, 0.4272], ["Br", "2c", 0, 0, 0.5], ["F", "4e", -0.0029, 0.1062, 0.8726], ["F", "4e", 0.0288, 0.6117, 0.3811], ["F", "4e", 0.241, 0.0149, 0.0184]], "relaxed_in": "r²SCAN+rVV10", "starting_structure": "a measured one from the Crystallography Open Database"}, "values": {"sites": {"C1": {"Vzz_1e21_V_per_m2": -3.12, "asymmetry": 0.89}, "C2": {"Vzz_1e21_V_per_m2": -3.01, "asymmetry": 0.89}, "C3": {"Vzz_1e21_V_per_m2": 4.22, "asymmetry": 0.05}, "C4": {"Vzz_1e21_V_per_m2": 3.17, "asymmetry": 0.14}, "C5": {"Vzz_1e21_V_per_m2": 3.17, "asymmetry": 0.17}, "H1": {"Vzz_1e21_V_per_m2": 2.8, "asymmetry": 0.02, "isotope": "2H", "quadrupole_coupling_size_MHz": 0.193, "highest_NQR_line_MHz": 0.146}, "H2": {"Vzz_1e21_V_per_m2": 2.75, "asymmetry": 0.08, "isotope": "2H", "quadrupole_coupling_size_MHz": 0.19, "highest_NQR_line_MHz": 0.146}, "H3": {"Vzz_1e21_V_per_m2": 2.82, "asymmetry": 0.08, "isotope": "2H", "quadrupole_coupling_size_MHz": 0.195, "highest_NQR_line_MHz": 0.151}, "H4": {"Vzz_1e21_V_per_m2": 2.81, "asymmetry": 0.05, "isotope": "2H", "quadrupole_coupling_size_MHz": 0.194, "highest_NQR_line_MHz": 0.148}, "H5": {"Vzz_1e21_V_per_m2": 2.83, "asymmetry": 0.05, "isotope": "2H", "quadrupole_coupling_size_MHz": 0.196, "highest_NQR_line_MHz": 0.149}, "P": {"Vzz_1e21_V_per_m2": 0.5, "asymmetry": 0.18}, "N": {"Vzz_1e21_V_per_m2": -2.65, "asymmetry": 0.1, "isotope": "14N", "quadrupole_coupling_size_MHz": 1.31, "highest_NQR_line_MHz": 1.02}, "Br": {"Vzz_1e21_V_per_m2": 125, "asymmetry": 0.02, "Vzz_axis": "towards a neighbouring N", "isotope": "79Br", "quadrupole_coupling_size_MHz": 935, "highest_NQR_line_MHz": 468}, "F1": {"Vzz_1e21_V_per_m2": 19.1, "asymmetry": 0.03}, "F2": {"Vzz_1e21_V_per_m2": 19.1, "asymmetry": 0.03}, "F3": {"Vzz_1e21_V_per_m2": 18.8, "asymmetry": 0.01}}}, "ground_state": {"method": "r²SCAN+rVV10", "program": "dft", "energy_above_hull_meV_per_atom": 221, "magnetic_order": "none"}, "notes_on_the_results": {"notes": ["Among the atoms of Br, Vzz lies along 2 different directions.", "By Löwdin's projections, Br's p orbital along the axis of Vzz holds 0.90 electrons, and the two across it 1.96 each on average. These counts move charge from anions to cations, so they compare only between sites with like neighbours, and to about 0.03 electron. In our tests such counts followed large changes of a gradient, but not always those of about 10%.", "Where the asymmetry is near 1, Vzz's sign and axis say little.", "The remaining notes are on the crystal's structure and ground state.", "Its volume ends 6% smaller than in the measured structure from which it began. The calculation leaves out thermal and zero-point expansion."]}, "run_times": {"this_property": ["r²SCAN+rVV10 single point with electric field gradients (60 atoms, 60 k-points): 37 s on 16 vCPUs (Intel Xeon).", "r²SCAN+rVV10 single point (60 atoms, 60 k-points): 54 s on 16 vCPUs (Intel Xeon).", "Together these used 24 vCPU-minutes."]}}